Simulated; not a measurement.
{"material": "HfO2 with Sc on 6.25% of the cation sites and compensating vacancies on 1.56% of the O sites, as a (111) film at -2% biaxial strain", "wanted": "its permittivity, stiffness and piezoelectric constants", "series": ["Fluorite oxides with 2 Sc on cation sites and 1 anion vacancy, in a cell of 32 formula units, as a (111) film at -2% strain: the host changes", "HfO2 with 2 X on cation sites and 1 anion vacancy, in a cell of 32 formula units, as a (111) film at -2% strain: the element X changes", "HfO2 with 2 Sc on cation sites and 1 anion vacancy, in a cell of 32 formula units, as a (111) film: the strain changes", "HfO2 with 2n Sc on cation sites and n anion vacancies, in a cell of 32 formula units, as a (111) film at -2% strain: the number n changes"], "method": "Plane-wave PAW DFT in our DFT code, at 0 K, in a neutral periodic cell of 32 formula units, Hf30Sc2O63, with a smooth cutoff centred at 570 eV (510 in HSE06). Structures were searched with the learned potential PET-MAD, and relaxed on the forces of r²SCAN+rVV10. The cations are in one fixed quasi-random arrangement. Vacancies and guest anions are on the lowest sites that a search of each stress-free phase found. The search for the tetragonal phase leans against forms in which Hf and Zr lose their eighth bond, so such a form can lie lower. The film is a bulk cell with no surfaces, whose plane is held at this strain from the same composition's stress-free polar phase (positive is tensile). It can stretch and shear out of that plane. The other phases are clamped to that plane, each in the lowest of the orientations that fit it best. One that wasn't found may last in an orientation that fits less well. Values in r²SCAN, PBEsol and LDA are each relaxed again in that functional, on its own lattice. Gaps are between the last filled and the first empty level on four k-points that include Γ, after a search for lower electronic states, and HSE06's are on the r²SCAN+rVV10 structures. Optical permittivities and Born charges are by perturbation theory, on k-points that our DFT code refines. The ions' harmonic response, the stiffness and the Berry phases are by finite differences on the k-point (¼, ¼, ¼).", "definitions": "Permittivities are relative and at fixed strain, stiffnesses are at fixed field, and piezoelectric constants are the proper ones. All are those of one domain, with no part from moving walls, hopping defects or a change of phase. Axes 1, 2 and 3 are x, y and z, which lie along or near each cell's a, b and c. In the polar phase a is the long axis, and c points along the polarisation as counted from the fluorite structure. The tetragonal phase has a cell like the fluorite's, and its fourfold axis is that of its largest shift, which is usually a. d33f is along the normal of the film, with the plane across it clamped. A mean is a third of the trace. Stiffnesses are the slopes of the stress in the strained state, and C13 is that of σ3. The effective polar frequency is that at which one vibration with all the Born charges' strength would give the ions' part of the permittivity. The shifts are means along axis 3, for a field or a strain along it, and linearity is tested only there. Coordinations are Hoppe's effective ones.", "known_errors": ["Mean errors of r²SCAN+rVV10 against measurements at room temperature, with marks that were set beforehand: monoclinic and polar fluorites' static permittivity, 17% on 4 values (mark 25%); bulk yttria-stabilised zirconia's static permittivity, 21% on 4 values (mark 20%) and 44% on 1 change with doping, which misses; doped tetragonal and cubic films' static permittivity, 41% on 6 values (mark 25%), which misses; yttria-stabilised zirconia's optical permittivity, 9% on 1 value (mark 10%).", "For HfO2 and its alloys alone, the sizes were off by these amounts: static permittivity −31 to +145% (8 values).", "For ZrO2 and its alloys alone, the sizes were off by these amounts: static permittivity −11 to +27% (6 values); optical permittivity +9% (1 value).", "Laboratories differ by up to about half on these permittivities. Stiffnesses, piezoelectric constants, strained films and uncompensated vacancies weren't checked against measurements.", "Against denser k-meshes, in one or two doped cells, the semilocal permittivities, stiffnesses and e33 moved by 0.2% at most, and the shears' e by under 2%, but the one k-point splits tetragonal HfO2's two equal principal values by up to 6%.", "In 16 polar cells VASP, along our DFT code's patterns of shifts, differed on average by 2.9% in the ions' part of ε33, 3.7% in e33 and 0.6% in C33.", "In 3 doped hafnias, the standard deviation between two or three quasi-random arrangements was 0 to 2% in the monoclinic phase's mean static permittivity, 1 to 5% in the polar one's, 18 to 39% in the tetragonal one's and 7 to 43% in e33.", "In 5 doped zirconias, the standard deviation between two or three quasi-random arrangements was 0 to 1% in the monoclinic phase's mean static permittivity, 1 to 10% in the polar one's, 2 to 7% in the tetragonal one's and 3 to 32% in e33."], "doubts": ["Some of these results are doubtful; see the notes after them."], "phases": {"polar orthorhombic (Pca2₁)": {"mean_static_permittivity": {"r²SCAN+rVV10": 19.8, "r²SCAN": 20.2, "PBEsol": 21.0, "LDA": 20.1}, "static_permittivity_normal_to_the_film": {"r²SCAN+rVV10": 20.7, "r²SCAN": 21.3, "PBEsol": 22.1, "LDA": 20.9}, "static_permittivity_11_22_33": {"r²SCAN+rVV10": [17.6, 20.7, 20.9], "r²SCAN": [18.1, 21.3, 21.3], "PBEsol": [18.8, 22.4, 21.8], "LDA": [17.9, 21.4, 20.8]}, "mean_optical_permittivity": {"r²SCAN+rVV10": 4.71, "r²SCAN": 4.69, "PBEsol": 5.11, "LDA": 5.14}, "e33_C_per_m2": {"r²SCAN+rVV10": -1.52, "r²SCAN": -1.32, "PBEsol": -1.45, "LDA": -1.66}, "e31_C_per_m2": {"r²SCAN+rVV10": -0.95, "r²SCAN": -1.1, "PBEsol": -0.94, "LDA": -0.76}, "e32_C_per_m2": {"r²SCAN+rVV10": -1.4, "r²SCAN": -1.37, "PBEsol": -1.36, "LDA": -1.37}, "e15_C_per_m2": {"r²SCAN+rVV10": -0.1, "r²SCAN": -0.14, "PBEsol": -0.1, "LDA": -0.06}, "e24_C_per_m2": {"r²SCAN+rVV10": 0.66, "r²SCAN": 0.66, "PBEsol": 0.7, "LDA": 0.73}, "d33f_pm_per_V": {"r²SCAN+rVV10": -2.28, "r²SCAN": -2.42, "PBEsol": -2.28, "LDA": -2.01}, "C11_C22_C33_GPa": {"r²SCAN+rVV10": [442, 420, 414], "r²SCAN": [427, 420, 419], "PBEsol": [421, 400, 396], "LDA": [453, 420, 408]}, "C23_C13_C12_GPa": {"r²SCAN+rVV10": [146, 144, 186], "r²SCAN": [145, 137, 176], "PBEsol": [142, 141, 179], "LDA": [151, 158, 198]}, "C44_C55_C66_GPa": {"r²SCAN+rVV10": [95, 100, 138], "r²SCAN": [93, 95, 134], "PBEsol": [87, 93, 130], "LDA": [92, 101, 139]}, "gap_eV": {"r²SCAN+rVV10": 3.85, "r²SCAN": 3.94, "PBEsol": 3.47, "LDA": 3.4, "HSE06": 5.0}, "lattice_constants_A": {"r²SCAN+rVV10": [5.175, 4.979, 5.032], "r²SCAN": [5.19, 4.991, 5.048], "PBEsol": [5.173, 4.978, 5.031], "LDA": [5.127, 4.937, 4.986]}, "what_explains_them_in_r²SCAN+rVV10": {"angles_deg": [88.4, 88.5, 88.7], "volume_per_cation_site_A3": 32.38, "density_g_per_cm3": 10.339, "by_element": {"Sc": {"coordination": 6.3, "bond_A": 2.121, "bader_charge_e": 2.11, "mean_born_charge_e": 3.91, "shift_against_O_pm_per_MV_per_cm": 0.78, "shift_against_O_pm_per_percent_of_strain": -1.31}, "Hf": {"coordination": 6.7, "bond_A": 2.114, "bader_charge_e": 2.72, "mean_born_charge_e": 5.18, "shift_against_O_pm_per_MV_per_cm": 0.65, "shift_against_O_pm_per_percent_of_strain": -1.07}, "O": {"coordination": 3.4, "bond_A": 2.113, "bader_charge_e": -1.36, "mean_born_charge_e": -2.59}}, "mean_stress_in_the_plane_GPa": -8.5, "anions'_mean_polar_shift_A": 0.284, "vacancies'_and_guest_anions'_sites": [{"what": "anion vacancy", "bonded_sites": ["Hf", "Hf", "Sc"], "nearest_dopant_A": 2.0}], "effective_polar_frequency_per_cm": 325, "ions'_part_of_the_permittivity_33": {"linear": 16.3, "between fields of ±1 MV/cm": 16.3}, "with_the_ions_clamped": {"e33_C_per_m2": 0.6, "C33_GPa": 472}, "ions'_part_of_e33_C_per_m2": {"linear": -2.12, "between strains of ±0.5%": -2.12}}}, "tetragonal (P4₂/nmc)": {"orientation": "It has its fourfold axis at about 55° to the film's normal.", "mean_static_permittivity": {"r²SCAN+rVV10": 34.0, "r²SCAN": 26.7, "PBEsol": 37.1, "LDA": 35.9}, "static_permittivity_normal_to_the_film": {"r²SCAN+rVV10": 35.5, "r²SCAN": 25.4, "PBEsol": 37.7, "LDA": 43.4}, "static_permittivity's_principal_values": {"r²SCAN+rVV10": [18.1, 38.9, 45.1], "r²SCAN": [16.5, 31.3, 32.3], "PBEsol": [19.2, 43.6, 48.6], "LDA": [19.0, 34.9, 53.9]}, "mean_optical_permittivity": {"r²SCAN+rVV10": 4.69, "r²SCAN": 4.59, "PBEsol": 5.08, "LDA": 5.14}, "gap_eV": {"r²SCAN+rVV10": 4.66, "r²SCAN": 4.43, "PBEsol": 4.16, "LDA": 4.21, "HSE06": 5.85}, "lattice_constants_A": {"r²SCAN+rVV10": [5.18, 5.057, 5.061], "r²SCAN": [5.258, 5.105, 5.107], "PBEsol": [5.18, 5.059, 5.063], "LDA": [5.108, 5.007, 5.012]}, "share_of_Hf_and_Zr_with_eight_bonds_of_those_that_vacancies_allow": {"r²SCAN+rVV10": 0.61, "r²SCAN": 0.04, "PBEsol": 0.57, "LDA": 0.8}, "what_explains_them_in_r²SCAN+rVV10": {"angles_deg": [87.2, 88.1, 87.8], "volume_per_cation_site_A3": 33.07, "density_g_per_cm3": 10.125, "by_element": {"Sc": {"coordination": 6.2, "bond_A": 2.154, "bader_charge_e": 2.13, "mean_born_charge_e": 3.94, "shift_against_O_pm_per_MV_per_cm": 0.75}, "Hf": {"coordination": 6.5, "bond_A": 2.127, "bader_charge_e": 2.73, "mean_born_charge_e": 5.18, "shift_against_O_pm_per_MV_per_cm": 1.54}, "O": {"coordination": 3.3, "bond_A": 2.129, "bader_charge_e": -1.37, "mean_born_charge_e": -2.59}}, "mean_stress_in_the_plane_GPa": -0.4, "anions'_mean_tetragonal_shift_along_a_b_c_A": [0.27, 0.0, 0.01], "vacancies'_and_guest_anions'_sites": [{"what": "anion vacancy", "bonded_sites": ["Hf", "Hf", "Hf", "Sc"], "nearest_dopant_A": 2.0}], "effective_polar_frequency_per_cm": 229, "ions'_part_of_the_permittivity_33": {"linear": 36.2, "between fields of ±1 MV/cm": 36.5}}}, "monoclinic (P2₁/c)": {"orientation": "It has its long axis (when stress-free) at about 55° to the film's normal, its twofold axis at about 55° to the film's normal and the normal within its acute angle.", "mean_static_permittivity": {"r²SCAN+rVV10": 20.4, "r²SCAN": 20.5, "PBEsol": 21.1, "LDA": 20.6}, "static_permittivity_normal_to_the_film": {"r²SCAN+rVV10": 20.3, "r²SCAN": 20.6, "PBEsol": 21.3, "LDA": 20.6}, "static_permittivity's_principal_values": {"r²SCAN+rVV10": [15.0, 19.8, 26.4], "r²SCAN": [14.9, 20.1, 26.5], "PBEsol": [15.7, 20.5, 27.1], "LDA": [15.6, 19.8, 26.2]}, "mean_optical_permittivity": {"r²SCAN+rVV10": 4.55, "r²SCAN": 4.52, "PBEsol": 4.92, "LDA": 4.95}, "gap_eV": {"r²SCAN+rVV10": 4.23, "r²SCAN": 4.28, "PBEsol": 3.8, "LDA": 3.76, "HSE06": 5.4}, "lattice_constants_A": {"r²SCAN+rVV10": [5.024, 5.134, 5.322], "r²SCAN": [5.036, 5.148, 5.343], "PBEsol": [5.024, 5.134, 5.323], "LDA": [4.982, 5.091, 5.267]}, "what_explains_them_in_r²SCAN+rVV10": {"angles_deg": [83.8, 87.0, 88.7], "volume_per_cation_site_A3": 34.06, "density_g_per_cm3": 9.83, "by_element": {"Sc": {"coordination": 5.6, "bond_A": 2.091, "bader_charge_e": 2.11, "mean_born_charge_e": 3.93, "shift_against_O_pm_per_MV_per_cm": 0.55}, "Hf": {"coordination": 6.4, "bond_A": 2.108, "bader_charge_e": 2.72, "mean_born_charge_e": 5.14, "shift_against_O_pm_per_MV_per_cm": 0.45}, "O": {"coordination": 3.3, "bond_A": 2.111, "bader_charge_e": -1.36, "mean_born_charge_e": -2.57}}, "mean_stress_in_the_plane_GPa": -3.0, "vacancies'_and_guest_anions'_sites": [{"what": "anion vacancy", "bonded_sites": ["Hf", "Hf", "Sc"], "nearest_dopant_A": 2.1}], "effective_polar_frequency_per_cm": 310, "ions'_part_of_the_permittivity_33": {"linear": 11.3, "between fields of ±1 MV/cm": 11.3}}}}, "changes": {"from": "HfO2 with Sc on 6.25% of the cation sites and compensating vacancies on 1.56% of the O sites, as a (111) film at 0% biaxial strain", "the polar phase's static permittivity normal to the film": {"r²SCAN+rVV10": 0.1, "r²SCAN": 0.1, "PBEsol": 0.2, "LDA": 0.1, "methods_agree_on_the_sign": "too close to tell"}, "the polar phase's e33, in C/m²": {"r²SCAN+rVV10": -0.34, "r²SCAN": -0.25, "PBEsol": -0.32, "LDA": -0.4, "methods_agree_on_the_sign": "yes"}, "the polar phase's d33 with its plane clamped, in pm/V": {"r²SCAN+rVV10": -0.93, "r²SCAN": -0.95, "PBEsol": -0.99, "LDA": -0.96, "methods_agree_on_the_sign": "yes"}, "the tetragonal phase's static permittivity normal to the film, with its fourfold axis at about 55° to the film's normal": {"r²SCAN+rVV10": 8.6, "r²SCAN": -2.7, "PBEsol": 10.4, "LDA": 17.7, "methods_agree_on_the_sign": "no", "note": "In at least one method the other case's tetragonal cell is far from its pure phase."}, "the monoclinic phase's static permittivity normal to the film, with its long axis (when stress-free) at about 55° to the film's normal, its twofold axis at about 55° to the film's normal and the normal within its acute angle": {"r²SCAN+rVV10": -0.6, "r²SCAN": -0.5, "PBEsol": -0.2, "LDA": 0.0, "methods_agree_on_the_sign": "too close to tell", "note": "In at least one method the other case's monoclinic cell is far from its pure phase."}}, "r²SCAN+rVV10_structure_of_the_polar_phase": {"cell_A": [[10.349, 0.119, 0.154], [0.109, 9.956, 0.154], [0.109, 0.119, 10.063]], "fractional_positions": {"Sc": "0.9855 0.9960 0.9980; 0.7736 0.4711 0.7402", "Hf": "0.9835 0.9916 0.5024; 0.0146 0.7578 0.7555; 0.0177 0.7602 0.2517; 0.9812 0.4922 0.9976; 0.9835 0.4927 0.4990; 0.0173 0.2555 0.7521; 0.0179 0.2584 0.2495; 0.7670 0.9864 0.7506; 0.7691 0.9934 0.2516; 0.7429 0.7683 0.0180; 0.7344 0.7585 0.4995; 0.7662 0.4895 0.2510; 0.7350 0.2590 0.0011; 0.7335 0.2575 0.4986; 0.4857 0.9926 0.9948; 0.4840 0.9957 0.4965; 0.5015 0.7648 0.7419; 0.5154 0.7595 0.2500; 0.4871 0.4922 0.0013; 0.4857 0.4899 0.5011; 0.5184 0.2593 0.7524; 0.5161 0.2591 0.2503; 0.2601 0.9916 0.7494; 0.2655 0.9896 0.2468; 0.2304 0.7606 0.0007; 0.2300 0.7587 0.4991; 0.2665 0.4875 0.7498; 0.2661 0.4900 0.2492; 0.2319 0.2606 0.0024; 0.2327 0.2597 0.4993", "O": "0.8661 0.8515 0.8787; 0.8798 0.8485 0.6271; 0.8710 0.8545 0.3785; 0.8807 0.8528 0.1310; 0.9135 0.5942 0.8211; 0.8149 0.5864 0.5664; 0.9339 0.5877 0.3161; 0.8135 0.5882 0.0697; 0.8746 0.3459 0.8760; 0.8831 0.3473 0.6228; 0.8694 0.3538 0.3753; 0.8817 0.3547 0.1250; 0.9340 0.0827 0.8067; 0.8118 0.0839 0.5673; 0.9341 0.0890 0.3199; 0.8162 0.0895 0.0711; 0.6213 0.8620 0.8717; 0.6292 0.8944 0.6251; 0.6178 0.8943 0.3739; 0.6316 0.9023 0.1256; 0.5695 0.6562 0.5782; 0.6852 0.6631 0.3177; 0.5708 0.6609 0.0644; 0.6228 0.3984 0.8735; 0.6314 0.3898 0.6233; 0.6184 0.3959 0.3737; 0.6325 0.3949 0.1259; 0.6809 0.1527 0.8254; 0.5633 0.1605 0.5672; 0.6838 0.1623 0.3191; 0.5624 0.1622 0.0659; 0.3644 0.8550 0.8728; 0.3768 0.8546 0.6206; 0.3682 0.8528 0.3735; 0.3847 0.8530 0.1209; 0.4439 0.5885 0.8170; 0.3190 0.5908 0.5711; 0.4350 0.5879 0.3175; 0.3176 0.5897 0.0682; 0.3719 0.3542 0.8759; 0.3820 0.3517 0.6253; 0.3702 0.3547 0.3764; 0.3809 0.3526 0.1254; 0.4374 0.0811 0.8101; 0.3132 0.0874 0.5658; 0.4344 0.0867 0.3142; 0.3182 0.0867 0.0635; 0.1169 0.8936 0.8738; 0.1297 0.8945 0.6255; 0.1180 0.8966 0.3750; 0.1346 0.8932 0.1271; 0.1833 0.6577 0.8193; 0.0643 0.6594 0.5706; 0.1847 0.6603 0.3208; 0.0624 0.6612 0.0669; 0.1187 0.3973 0.8736; 0.1330 0.3962 0.6253; 0.1184 0.3951 0.3736; 0.1319 0.3996 0.1247; 0.1876 0.1637 0.8194; 0.0649 0.1608 0.5664; 0.1876 0.1625 0.3164; 0.0673 0.1636 0.0694"}}, "notes_on_the_results": {"doubts": ["In r²SCAN+rVV10, r²SCAN and PBEsol the tetragonal cell has distorted with the cell's own period, and only 4 to 61% of the Hf and Zr that could have eight bonds keep them. That can halve its permittivity. The other methods are in a less distorted form.", "In every method the monoclinic cell lies 29 to 34% of the way from the pure phase to the tetragonal phase, so its permittivity can be far from an undistorted one's."]}, "run_times": ["one phase's search with PET-MAD, and its r²SCAN+rVV10 relaxations in our DFT code, 3 runs (95 atoms): 795 to 1,087 s each on 4 vCPUs (AMD EPYC).", "one phase's search with PET-MAD, and its r²SCAN+rVV10 relaxations in our DFT code, 3 runs (95 atoms): 920 to 1,996 s each on 8 vCPUs (AMD EPYC).", "one phase's r²SCAN+rVV10 relaxations in our DFT code as a clamped film, with starts and steps from PET-MAD, 3 runs (95 atoms): 259 to 438 s each on 8 vCPUs (AMD EPYC 9755, Intel Xeon).", "r²SCAN+rVV10 relaxations and responses to fields and strains, for 3 phases, in our DFT code (95 atoms): 19,202 s on 8 vCPUs (Intel Xeon).", "the phases relaxed again in r²SCAN, in our DFT code, with steps from PET-MAD (95 atoms): 572 s on 8 vCPUs (Intel Xeon).", "r²SCAN relaxations and responses to fields and strains, for 3 phases, in our DFT code (95 atoms): 1,961 s on 16 vCPUs (AMD EPYC).", "the phases relaxed again in PBEsol, in our DFT code, with steps from PET-MAD (95 atoms): 548 s on 8 vCPUs (Intel Xeon).", "PBEsol relaxations and responses to fields and strains, for 3 phases, in our DFT code (95 atoms): 2,382 s on 16 vCPUs (Intel Xeon).", "the phases relaxed again in LDA, in our DFT code, with steps from PET-MAD (95 atoms): 521 s on 8 vCPUs (Intel Xeon).", "LDA relaxations and responses to fields and strains, for 3 phases, in our DFT code (95 atoms): 1,339 s on 16 vCPUs (AMD EPYC).", "HSE06 single points in our DFT code, with a search for lower electronic states (95 atoms): 999 s on 16 vCPUs (AMD EPYC)."]}